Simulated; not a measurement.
{"formula": "Sc3MgCo", "space_group": "P2_1/m", "property": "orbital make-up of the electronic states", "method": {"name": "r²SCAN, with Löwdin's projections of the states", "program": "our DFT code", "known_error": "In our tests on 61 crystals, our DFT code and VASP agreed within 0.05 eV on a centre and 1 point on a share nine times in ten, but another choice of orbitals often changes a share by 10 to 60% of itself, and typically moves a centre by 0.1 eV, or by 0.3 for an early metal's d and 0.7 for a metal's p."}, "notes": ["Our DFT code projects the states on free atoms' orbitals, made orthogonal by Löwdin's method, and our own script averages over energy, so counts and shares are approximate.", "A shell's centre is the mean energy of the middle 80% of its filled states, over all its element's atoms, and its marks are the means around their 10% and 90% points. Its count includes its share of the bonds, so a formally empty shell has one too.", "Energies are from the Fermi level, and states are counted down to −12 eV, or −17 for Sc 3d. A shell may have gaps between its marks, so its centre is a mean and needn't be a level. Weight in a distant band can pull a mark far out, and the centre too.", "Densities of states are of both spins, and are converged to about 5%, except beside narrow peaks and in dips. Those at the Fermi level are averaged over about 0.1 eV, so beside a steep edge they take in its tail.", "The rest of the states lies in shells that aren't named, such as most elements' outer s, or in no orbital, as between the atoms. Most metals' empty p shells aren't projected on, so their neighbours' counts and shares take in part of that weight.", "The d shell of Sc is wide enough to take in part of the neighbours' states, so its weight in the filled states and at the Fermi level can be too high.", "The remaining notes are on the crystal's structure and ground state.", "r²SCAN puts the magnetic metals Cr, Fe and Co too low in energy beside many of their compounds, so one that has been made can seem unstable, most of all where that element is among its competing phases.", "r²SCAN can give a metal moments that are too large, or that the real one lacks, and can choose the wrong order."], "caution": "The crystal's structure or ground state is in some doubt; see the notes after the results.", "values": {"filled_shells": {"Sc 3d": {"electrons_per_atom": 1.9, "centre_eV": -1.25, "lower_mark_eV": -2.9, "upper_mark_eV": -0.2}, "Co 3d": {"electrons_per_atom": 7.9, "centre_eV": -2.22, "lower_mark_eV": -3.4, "upper_mark_eV": -0.9}}, "states_at_the_fermi_level_per_eV_per_atom": 0.74, "mean_states_per_eV_per_atom_in_ranges_from_the_fermi_level": {"−1.5 to 0 eV": 0.93, "−0.3 to 0 eV": 0.88, "0 to 0.3 eV": 0.67, "0 to 1.5 eV": 1.16}, "shares_at_the_fermi_level_percent": {"Sc 3d": 67, "Co 3d": 9, "the rest": 24}, "states_at_the_fermi_level_per_eV_per_atom_of_its_element": {"Sc 3d": 0.82, "Co 3d": 0.34}}, "structure": {"cell": {"a": 8.211, "b": 3.326, "c": 8.83, "beta": 116.51}, "sites": [["Sc", "2e", 0.0207, 0.25, 0.1755], ["Sc", "2e", 0.6405, 0.25, 0.788], ["Sc", "2e", 0.7848, 0.25, 0.459], ["Mg", "2e", 0.3217, 0.25, 0.8869], ["Co", "2e", 0.3842, 0.25, 0.4392]], "relaxed_in": "r²SCAN", "starting_structure": "a calculated one from the Alexandria database"}, "ground_state": {"method": "r²SCAN", "program": "our DFT code", "energy_above_hull_meV_per_atom": 136, "magnetic_order": "ferromagnetic", "kind_of_order_is_decided_in_this_method": false}, "notes_on_the_results": {"notes": ["Within 1.5 eV of the Fermi level the density of states, per eV and atom and averaged over about 0.1 eV, is highest (1.52) at +0.90 eV. Within 1.5 eV of the Fermi level it is lowest (0.63) at +0.10 eV.", "The remaining notes are on the crystal's structure and ground state.", "The magnetic order is undecided, since the lowest states are too close to rank with confidence."]}, "run_times": {"this_property": ["Our DFT code, r²SCAN single point with density of states (10 atoms, 275 k-points, 1,620-point k-mesh for the density of states, spin-polarised): 2.1 min on 16 vCPUs (Intel Xeon)."]}}